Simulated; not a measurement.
{"formula": "FePd6Au2", "space_group": "C2/m", "property": "magnetic moments under pressure", "method": {"name": "r²SCAN, from cells of slightly less and more volume with the shape and atoms relaxed, at 0 K", "program": "dft", "known_error": "In our tests of r²SCAN on three strongly magnetic metals, the net moment's fall with pressure was within 12% of the measured one in two of them, but three times too small in YFe₂, and in 29 crystals whose d ln m/d ln V was 1 or more, another meta-GGA found no magnetic order in half, and typically differed by a factor of two in the rest."}, "notes": ["The values leave out spin–orbit coupling.", "The remaining notes are on the crystal's structure and ground state.", "r²SCAN puts the magnetic metals Cr, Fe and Co too low in energy beside many of their compounds, so one that has been made can seem unstable, most of all where that element is among its competing phases.", "r²SCAN can give a metal moments that are too large, or that the real one lacks, and can choose the wrong order."], "values": {"log_moment_slope_with_log_volume": 0.06, "hydrostatic_bulk_modulus_GPa": 177}, "structure": {"cell": {"a": 8.744, "b": 3.96, "c": 8.309, "beta": 107.43}, "sites": [["Fe", "2a", 0, 0, 0], ["Pd", "4i", 0.0005, 0, 0.6722], ["Pd", "4i", 0.3346, 0, 0.1074], ["Pd", "4i", 0.335, 0, 0.4446], ["Au", "4i", 0.3343, 0, 0.7793]], "relaxed_in": "r²SCAN", "starting_structure": "a calculated one from the Alexandria database"}, "ground_state": {"method": "r²SCAN", "program": "dft", "energy_above_hull_meV_per_atom": 19, "magnetic_order": "ferromagnetic"}, "notes_on_the_results": {"notes": ["With 2% less and more volume (steps of 0.02 in ln V), and the shape and atoms relaxed, in the same magnetic order, the pressure changes by +3.73 and −3.34 GPa, which is a bulk modulus of 177 GPa. Each 1% of volume changes a by 0.30%, b by 0.37% and c by 0.30%, and the angles too.", "The integral of the spin density's size, which is 0.62 μB per atom, changes by −0.13% when squeezed and by +0.09% when stretched, so d ln m/d ln V is 0.06. The net moment changes by −0.005 and +0.002 μB per formula unit."]}, "run_times": {"this_property": ["r²SCAN relaxation in a fixed cell, 9 runs (9 atoms, 675 k-points, spin-polarised): from 35 s (2 steps) to 92 s (3 steps) on 16 vCPUs (Intel Xeon), summing to 11 min."]}}